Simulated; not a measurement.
{"formula": "MgRh4In3", "space_group": "I4/mmm", "property": "orbital make-up of the electronic states", "method": {"name": "r²SCAN, with Löwdin's projections of the states", "program": "our DFT code", "known_error": "In our tests on 61 crystals, our DFT code and VASP agreed within 0.05 eV on a centre and 1 point on a share nine times in ten, but another choice of orbitals often changes a share by 10 to 60% of itself, and typically moves a centre by 0.1 eV, or by 0.3 for an early metal's d and 0.7 for a metal's p."}, "notes": ["Our DFT code projects the states on free atoms' orbitals, made orthogonal by Löwdin's method, and our own script averages over energy, so counts and shares are approximate.", "A shell's centre is the mean energy of the middle 80% of its filled states, over all its element's atoms, and its marks are the means around their 10% and 90% points. Its count includes its share of the bonds, so a formally empty shell has one too.", "Energies are from the Fermi level, and states are counted down to −12 eV, or −17 for In 5s and In 5p. A shell may have gaps between its marks, so its centre is a mean and needn't be a level. Weight in a distant band can pull a mark far out, and the centre too.", "Densities of states are of both spins, and are converged to about 5%, except beside narrow peaks and in dips. Those at the Fermi level are averaged over about 0.1 eV, so beside a steep edge they take in its tail.", "The rest of the states lies in shells that aren't named, such as most elements' outer s, or in no orbital, as between the atoms. Most metals' empty p shells aren't projected on, so their neighbours' counts and shares take in part of that weight.", "These states are calculated without spin–orbit coupling, which would split In 5p."], "values": {"filled_shells": {"Rh 4d": {"electrons_per_atom": 8.6, "centre_eV": -2.32, "lower_mark_eV": -4.2, "upper_mark_eV": -1.1}, "In 5s": {"electrons_per_atom": 1.0, "centre_eV": -6.72, "lower_mark_eV": -8.8, "upper_mark_eV": -3.7}, "In 5p": {"electrons_per_atom": 2.1, "centre_eV": -3.84, "lower_mark_eV": -7.2, "upper_mark_eV": -1.3}}, "states_at_the_fermi_level_per_eV_per_atom": 0.16, "mean_states_per_eV_per_atom_in_ranges_from_the_fermi_level": {"−1.5 to 0 eV": 0.8, "−0.3 to 0 eV": 0.22, "0 to 0.3 eV": 0.17, "0 to 1.5 eV": 0.39}, "shares_at_the_fermi_level_percent": {"Rh 4d": 62, "In 5p": 25, "In 5s": 3, "the rest": 10}, "states_at_the_fermi_level_per_eV_per_atom_of_its_element": {"Rh 4d": 0.2, "In 5s": 0.014, "In 5p": 0.11}}, "structure": {"cell": {"a": 4.49, "c": 12.705}, "sites": [["Mg", "2a", 0, 0, 0], ["Rh", "8g", 0, 0.5, 0.1248], ["In", "2b", 0, 0, 0.5], ["In", "4e", 0, 0, 0.2475]], "relaxed_in": "r²SCAN", "starting_structure": "a calculated one from the Alexandria database"}, "ground_state": {"method": "r²SCAN", "program": "our DFT code", "energy_above_hull_meV_per_atom": 0, "magnetic_order": "none"}, "notes_on_the_results": {"notes": ["Within 1.5 eV of the Fermi level the density of states, per eV and atom and averaged over about 0.1 eV, is highest (2.15) at −1.45 eV. It stays above half of that from −2.48 to −1.07 eV, which reaches beyond those 1.5 eV. Within 1.5 eV of the Fermi level it is lowest (0.16) at +0.05 eV."]}, "run_times": {"this_property": ["Our DFT code, r²SCAN single point with density of states (8 atoms, 9×9×9 k-mesh, 16×16×16 k-mesh for the density of states): 20 s on 16 vCPUs (AMD EPYC)."]}}